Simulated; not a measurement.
{"formula": "HfPd", "space_group": "Pm-3m", "property": "surface energy and work function", "of": {"face": "(1 1 1)", "termination": "half a plane of Hf, with Pd at 0.96 Å beneath it as cut"}, "method": {"name": "r²SCAN on a slab", "program": "dft", "known_error": "In our r²SCAN tests, work functions were 0.2 eV too low on average and up to 0.7 (37 faces of 16 crystals), and five elements' mean surface energies within 21% of measurement; compounds' are untested."}, "notes": ["The surface stress is rough: in our test on one face of a metal, it went from 0.8 to 1.9 N/m with the mesh and the thickness.", "The cut leaves half of one plane on each side, and a face that ends in a whole plane can have very different values.", "The cut breaks 31.6 Hf–Pd (2.87 Å), 15.8 Hf–Hf (3.31 Å) and 15.8 Pd–Pd (3.31 Å) bonds per nm², for the two new faces together.", "The slab is bare and stoichiometric. A learned potential (PET-OMat) chose its cut and starting positions, from which r²SCAN relaxed it, with its middle held. A reconstruction may have been missed, and no other thickness was tried.", "The values leave out spin–orbit coupling."], "structure": {"cell": {"a": 3.309}, "sites": [["Hf", "1a", 0, 0, 0], ["Pd", "1b", 0.5, 0.5, 0.5]], "relaxed_in": "r²SCAN", "starting_structure": "a calculated one from the Open Quantum Materials Database", "slab": {"atoms": 32, "thickness_A": 15.3, "surface_cell": {"a": 4.68, "b": 8.11, "gamma": 90.0}}}, "values": {"surface_energy_J_per_m2": 1.81, "work_function_eV": 3.33, "tensile_surface_stress_averaged_over_directions_N_per_m": 1.2, "outer_atoms_move_out_from_slab_middle_A": {"Hf": -0.23}}, "ground_state": {"method": "r²SCAN", "program": "dft", "energy_above_hull_meV_per_atom": 87, "magnetic_order": "none"}, "notes_on_the_results": {"notes": ["Another cut of this face gives 1.76 J/m², as the mean of its two sides.", "The remaining notes are on the crystal's structure and ground state.", "The crystal lies 87 meV per atom above another structure of this formula, one built by analogy in space group Cmcm."]}, "run_times": {"this_property": ["The learned potential PET-OMat, first guess at the structure, which DFT may not use (2 atoms): 9 s on 4 vCPUs (AMD EPYC).", "The learned potential PET-OMat, screening and relaxations of candidate slabs, 3 runs (at most 112 atoms): from 38 s (1 face) to 3.3 min (7 faces) on 16 vCPUs (AMD EPYC), summing to 4.7 min.", "r²SCAN relaxation in a fixed cell, 5 runs (cell with vacuum): from 15 s (10 atoms, 121 k-points, 4 steps) to 67 s (32 atoms, 40 k-points, 5 steps) on 16 vCPUs (AMD EPYC), summing to 3.0 min.", "r²SCAN single point, 4 runs (cell with vacuum): from 25 s (20 atoms, 144 k-points) to 82 s (32 atoms, 84 k-points) on 16 vCPUs, summing to 3.5 min.", "r²SCAN single point, 6 runs: from 12 s (2 atoms, 5,780 k-points) to 71 s (4 atoms, 2,856 k-points) on 4 vCPUs (AMD EPYC), summing to 3.6 min.", "Together these used 3.2 vCPU-hours.", "These runs were for 5 cuts of its faces together."]}}